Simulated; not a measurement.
{"formula": "La2Mn3Sb3O14", "space_group": "C2/m", "property": "magnetic ground state among collinear orders", "method": {"name": "r²SCAN+U (U = 1.7 eV on Mn)", "program": "dft", "known_error": "On oxides and halides with a U in our tests, it told rightly whether a magnet has a net moment or is an antiferromagnet in 158 of 184, missed measured ordered moments by 0.3 μB on average, and gave an order to 10 of 11 that really have none. Its competing phases and elements may have used any of our builds. Put on one zero, their energies agreed within 0.13 meV per atom in nine of ten, but about one magnetic run in fifty ended in another state."}, "notes": ["The moments are spins alone, and a site's is that within a sphere whose radius is about 0.4 of its atom's shortest bond.", "A label such as Mn1 counts that element's sites, in the structure's order.", "The values with spin–orbit coupling rest on a further run, with no atom moved and the spins started along c. All the others leave it out.", "In our tests on oxides of divalent Mn or Ni, the gap in r²SCAN with a U was mostly too narrow, by up to 1.8 eV."], "caution": "Some of these results are doubtful; see the notes after them.", "structure": {"cell": {"a": 12.683, "b": 7.364, "c": 7.272, "beta": 124.67}, "sites": [["La", "2a", 0, 0, 0], ["La", "2c", 0, 0, 0.5], ["Mn", "2b", 0, 0.5, 0], ["Mn", "4f", 0.25, 0.25, 0.5], ["Sb", "2d", 0, 0.5, 0.5], ["Sb", "4e", 0.25, 0.25, 0], ["O", "4i", 0.1452, 0, 0.398], ["O", "4i", 0.1749, 0, 0.9169], ["O", "4i", 0.4321, 0, 0.6849], ["O", "8j", 0.1241, 0.3005, 0.6731], ["O", "8j", 0.1287, 0.2908, 0.076]], "relaxed_in": "r²SCAN+U (U = 1.7 eV on Mn)", "starting_structure": "a calculated one from the Materials Project"}, "values": {"magnetic_order": "ferrimagnetic", "kind_of_order_is_decided_in_this_method": false, "net_moment_μB_per_formula_unit": 4.0, "magnetisation_T": 0.17, "site_moments_μB": {"Mn1": 3.39, "Mn2": [4.25, -4.25], "O3": -0.03, "O5": [0.04, 0.01]}, "with_spin_orbit": {"sizes_of_spin_moments_μB": {"Mn": {"from": 3.39, "to": 4.25}}, "net_spin_moment_μB_per_formula_unit": 4.0}, "without_it_on_the_same_k_points": {"sizes_of_spin_moments_μB": {"Mn": {"from": 3.39, "to": 4.25}}, "net_spin_moment_μB_per_formula_unit": 4.0}, "list_of_orders": [{"order": "spins opposed in half of the Mn1–Mn2 pairs at 3.68 Å, half at 6.31 Å, none of the Mn2–Mn2 pairs at 6.34 Å and all at 6.37 Å", "energy_meV_per_magnetic_atom": -3.6}, {"order": "spins opposed in half of the Mn1–Mn2 pairs at 3.68 Å, half at 6.31 Å, none of the Mn2–Mn2 pairs at 6.34 Å and none at 6.37 Å", "energy_meV_per_magnetic_atom": -3.3}, {"order": "spins opposed in half of the Mn1–Mn2 pairs at 3.68 Å, half at 6.31 Å, all of the Mn2–Mn2 pairs at 6.34 Å and none at 6.37 Å", "energy_meV_per_magnetic_atom": -3.2}, {"order": "the ground state's order (spins opposed in half of the Mn1–Mn2 pairs at 3.68 Å, half at 6.31 Å, all of the Mn2–Mn2 pairs at 6.34 Å and all at 6.37 Å)", "energy_meV_per_magnetic_atom": -2.9}, {"order": "spins opposed in all of the Mn1–Mn2 pairs at 3.68 Å, none at 6.31 Å, all of the Mn2–Mn2 pairs at 6.34 Å and none at 6.37 Å", "energy_meV_per_magnetic_atom": -0.1}, {"order": "parallel spins", "energy_meV_per_magnetic_atom": 0}]}, "ground_state": {"method": "r²SCAN+U", "program": "dft", "energy_above_hull_meV_per_atom": 46}, "notes_on_the_results": {"notes": ["By their coarse meshes of k-points, the list's energies can be several meV off.", "The magnetic order is undecided, since the lowest states are too close to rank with confidence. One of them has opposed spins and no net moment, and the values are for another. Spins are opposed in half of the Mn1–Mn2 pairs at 3.68 Å and in all of the Mn2–Mn2 pairs at 3.68 Å.", "No state is clearly lower than this one, of those found from ten collinear starts. The list's distances and energies, per Mn, are from rougher runs with fewer k-points, on the structure relaxed from parallel spins. With the full k-points, and relaxed only where that promised a gain, this state lies 2.9 meV per Mn below parallel spins. Relaxing this order promised next to no gain, so its structure is the one to which the parallel start relaxed. The gap depends on the order: in r²SCAN+U and on the same k-points, another state, with opposed spins and no net moment, has a gap that is 0.16 eV wider. The list leaves out further states, from −1.0 up.", "The electrons with a U may settle in several states, and this is the lowest that a search found in this cell."]}}